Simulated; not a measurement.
{"formula": "Ba3Sr4O7", "space_group": "Immm", "property": "Seebeck coefficient against doping and temperature", "of": {"carriers": "holes"}, "method": {"name": "Boltzmann equation at a constant relaxation time, on HSE06's bands with spin–orbit coupling, as our own script fitted them to its levels and r²SCAN's", "program": "The DFT code and BoltzTraP2 26.3.1", "known_error": "In our only tests with gaps over 1 eV in r²SCAN, on three oxides and TiCoSb, whose gaps reach 2.2 eV, it fell short of all 14 measured coefficients, typically by a third. Our checks add no k-points between the lines that a note describes, so a value can occasionally be off by several times what they show, above all where many bands cross near an edge, as in a supercell."}, "notes": ["Each mass is that of one parabolic band with as many holes and the same conductivity or Seebeck coefficient.", "While one sign of carrier conducts, the coefficient depends on how the relaxation time changes with energy, and not on its length. The second set of values has scattering in proportion to the density of states, which in doped crystals missed measurements by more, nearly always falling short, and sometimes had the wrong sign.", "Doping only moves the Fermi level in the static crystal's bands, which is crude at 10²¹ per cm³. Phonon drag and polarons are left out, and whether the crystal can be so doped or so heated isn't calculated.", "The remaining notes are on the crystal's structure and ground state.", "The gap in r²SCAN is typically 20 to 30% too narrow, by our tests."], "caution": "Some of these results are doubtful; see the notes after them.", "structure": {"cell": {"a": 3.763, "b": 5.336, "c": 26.466}, "sites": [["Ba", "2a", 0, 0, 0], ["Ba", "4i", 0, 0, 0.1451], ["Sr", "4i", 0, 0, 0.2852], ["Sr", "4i", 0, 0, 0.4282], ["O", "2d", 0.5, 0, 0.5], ["O", "4j", 0.5, 0, 0.0735], ["O", "4j", 0.5, 0, 0.2221], ["O", "4j", 0.5, 0, 0.3597]], "relaxed_in": "r²SCAN", "starting_structure": "a calculated one from the Materials Project"}, "values": {"net_doping_per_cm3": [1e+18, 1e+19, 1e+20, 1e+21], "seebeck_coefficient_microvolt_per_K": {"300 K": [607, 410, 222, 118], "600 K": [749, 551, 358, 189], "900 K": [812, 614, 417, 228]}, "seebeck_coefficient_with_scattering_by_density_of_states_microvolt_per_K": {"300 K": [555, 356, 157, 20], "600 K": [649, 451, 256, 98], "900 K": [723, 525, 329, 154]}, "seebeck_coefficient_by_axis_microvolt_per_K": {"a": {"300 K": [652, 455, 272, 128], "600 K": [770, 572, 375, 186], "900 K": [811, 613, 415, 219]}, "b": {"300 K": [602, 404, 215, 116], "600 K": [746, 548, 355, 190], "900 K": [812, 614, 417, 230]}, "c": {"300 K": [null, null, null, null], "600 K": [null, null, null, null], "900 K": [null, null, null, null]}}, "conductivity_over_relaxation_time_1e18_per_ohm_m_s": {"300 K": [0.021, 0.21, 2.0, 15], "600 K": [0.016, 0.16, 1.6, 14], "900 K": [0.014, 0.14, 1.4, 13]}, "conductivity_over_relaxation_time_by_axis_1e18_per_ohm_m_s": {"a": {"300 K": [0.0065, 0.065, 0.66, 7.8], "600 K": [0.0068, 0.068, 0.68, 6.8], "900 K": [0.0062, 0.062, 0.61, 5.9]}, "b": {"300 K": [0.057, 0.56, 5.3, 37], "600 K": [0.041, 0.41, 4.1, 36], "900 K": [0.036, 0.36, 3.5, 34]}, "c": {"300 K": [null, null, null, null], "600 K": [null, null, null, null], "900 K": [null, null, null, null]}}, "fermi_level_below_the_valence_band_top_eV": {"300 K": [-0.13, -0.07, 0.0, 0.1], "600 K": [-0.32, -0.2, -0.07, 0.07], "900 K": [-0.53, -0.36, -0.18, 0.02]}, "conductivity_mass_in_electron_masses": {"300 K": [1.3, 1.3, 1.4, 1.9], "600 K": [1.7, 1.7, 1.8, 2.0], "900 K": [2.0, 2.0, 2.0, 2.1]}, "seebeck_mass_in_electron_masses": {"300 K": [2.4, 2.4, 2.5, 4.4], "600 K": [3.6, 3.6, 3.7, 4.4], "900 K": [3.9, 3.9, 4.0, 4.1]}, "highest_power_factor_over_relaxation_time_1e10_W_per_m_K2_s": {"300 K": 21, "600 K": 51, "900 K": 69}, "doping_at_that_power_factor_per_cm3": {"300 K": 1e+21, "600 K": 1e+21, "900 K": 1e+21}, "seebeck_coefficient_at_that_power_factor_microvolt_per_K": {"300 K": 118, "600 K": 189, "900 K": 228}, "gap_of_these_bands_eV": 3.77}, "ground_state": {"method": "r²SCAN", "program": "dft", "energy_above_hull_meV_per_atom": 36, "magnetic_order": "none"}, "notes_on_the_results": {"notes": ["The bands are r²SCAN's, corrected by a fit to HSE06's own levels at 37 k-points. Near the edges the fit misses a point that is left out of it by about 2 meV, on average.", "The bands have a gap of 3.77 eV, against a gap of 2.81 eV in r²SCAN with spin–orbit coupling.", "The sums count the calculated bands' states within 1.2 eV of the band edges, with BoltzTraP2's limit on the Fermi function's argument (fd._FD_XMAX) set to 60. For the second set, our script finds the mean squared velocity at each energy in bins of 0.005 meV, on up to eight randomly shifted k-meshes.", "BoltzTraP2 interpolated the bands from 736 k-points that symmetry leaves distinct, and misses further points near the edges by about 1 meV. The crystal's lattice planes lie up to 13.2 Å apart, so each k-point near a band edge was put on a line of 16 across the zone, at right angles to those planes. As a check, the sums were repeated with lines of half as many, and with a Fourier series that is smoother from one line to the next, each time with other random shifts. That changes the given tables of Seebeck coefficients and conductivities by 5% or less, with a coefficient's size taken as at least 86 μV/K and at most 500. The values along an axis are null wherever it conducts under 2% as well as the best, since the fit's errors of a few meV can exceed the bands' own dispersion along it.", "The values without an axis are for grains of all orientations side by side. It can conduct under 5% as well along c as it does at best, so the coefficient there is of little use.", "The highest power factor is sought among the dopings of 10¹⁷ to 10²¹ per cm³ that give the coefficient the carriers' own sign, and leave the Fermi level within 0.5 eV of the gap. At 300, 600 and 900 K it is still rising at one of those limits."]}, "run_times": {"this_property": ["r²SCAN+SOC single point with band energies, 9 runs (14 atoms, 48 k-points): from 11 s (bands at 6 k-points) to 1.8 min (bands at 110 k-points) on 16 vCPUs, summing to 8.7 min.", "Gaussian-process model of a hybrid's correction to the bands, 3 runs: 1 to 2 s each on 4 vCPUs (AMD EPYC), summing to 5 s.", "HSE06+SOC single point with band energies, 2 runs (14 atoms, 15 k-points, light settings): 2.0 min (bands at 13 k-points) and 2.6 min (bands at 18 k-points) on 16 vCPUs (AMD EPYC).", "BoltzTraP2, band interpolation and Boltzmann transport, 3 runs (14 atoms, 19 bands): from 52 s (394 irreducible k-points) to 59 s (736 irreducible k-points) on 4 vCPUs (AMD EPYC), summing to 2.8 min.", "Together these used 3.7 vCPU-hours."]}}